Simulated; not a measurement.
{"formula": "FeInTeO6", "space_group": "P4_2nm", "property": "band gap and magnetic moments under pressure", "method": {"name": "r²SCAN+U (U = 2.5 eV on Fe), from cells of slightly less and more volume with the shape and atoms relaxed, at 0 K", "program": "dft", "known_error": "In our tests of r²SCAN on nine mostly stiff crystals without moments, the gap's dE/d ln V was on average 1.0 eV from the measured one and its dE/dP 7 meV per GPa, though a soft crystal's error per GPa can be many times that, and those tests say nothing of a magnet's slopes."}, "notes": ["The slopes leave out spin–orbit coupling, which can change them.", "The remaining notes are on the crystal's structure and ground state.", "In our tests on oxides, the gap in r²SCAN with a U missed measured ones by 0.5 eV on average, and was about as often too wide as too narrow.", "r²SCAN+U can choose the wrong magnetic order, or give one to a crystal that really has none."], "values": {"gap_slope_with_pressure_meV_per_GPa": 48.5, "gap_slope_with_log_volume_eV": -9.24, "least_direct_gap_slope_with_log_volume_eV": -9.26, "log_moment_slope_with_log_volume": 0.02, "hydrostatic_bulk_modulus_GPa": 191}, "structure": {"cell": {"a": 4.716, "c": 9.378}, "sites": [["Fe", "2a", 0, 0, 0], ["In", "2a", 0, 0, 0.3302], ["Te", "2a", 0, 0, 0.6645], ["O", "4c", 0.182, 0.182, 0.8249], ["O", "4c", 0.1966, 0.1966, 0.5135], ["O", "4c", 0.2101, 0.2101, 0.1571]], "relaxed_in": "r²SCAN+U (U = 2.5 eV on Fe)", "starting_structure": "a calculated one from the Alexandria database"}, "ground_state": {"method": "r²SCAN+U", "program": "dft", "energy_above_hull_meV_per_atom": 25, "band_gap_eV": 2.28, "band_gap_with_spin_orbit_eV": 2.28, "magnetic_order": "antiferromagnetic"}, "notes_on_the_results": {"notes": ["With 2% less and more volume (steps of 0.02 in ln V), and the shape and atoms relaxed, in the same magnetic order, the pressure changes by +4.01 and −3.62 GPa, which is a bulk modulus of 191 GPa. Each 1% of volume changes a by 0.40% and c by 0.21%.", "The r²SCAN+U gap changes by +188 meV when squeezed and by −181 meV when stretched, so dE/d ln V is −9.24 eV and dE/dP is 48.5 meV per GPa.", "The gap stays direct, so the least direct gap has nearly the same slope.", "The integral of the spin density's size, which is 0.55 μB per atom, changes by −0.05% when squeezed and by +0.05% when stretched, so d ln m/d ln V is 0.02."]}, "run_times": {"this_property": ["r²SCAN+U relaxation in a fixed cell, 7 runs (36 atoms, 90 k-points, spin-polarised): from 38 s (2 steps) to 3.1 min (5 steps) on 16 vCPUs, summing to 13 min.", "r²SCAN+U single point with band energies, 3 runs (36 atoms, 90 k-points, bands at 80 k-points, spin-polarised): 76 s to 2.6 min each on 16 vCPUs (Intel Xeon), summing to 6.2 min.", "Together these used 5.1 vCPU-hours."]}}